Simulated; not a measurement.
{"material": "amorphous SiO₂/largely crystalline HfO₂ with an oxide layer of 75% Zr and 25% Ca", "family": "dipole layers between amorphous silica and largely crystalline hafnia", "design": {"dopant": "Zr", "codopant": "Ca", "share": 25}, "added_cations_1e14_per_cm2": {"Ca": 1.81, "Zr": 5.44}, "method": "Learned potentials made this structure. NEP89 quenched the two films, and PET-MAD relaxed them, and then, with every mass set to 25 u, melted the middle of the stack at 5000 K, held it at 3200 K for 4.5 ps, cooled it to 1400 K in 9 ps and then to 100 K, and relaxed it. r²SCAN at 500 eV (PAW, Γ point, dipole correction) then relaxed it for up to 12 steps, towards 0.12 eV/Å. Atoms tagged 0 stayed where the potentials put them, and those tagged 2 moved as one body. The undoped stacks' and crystalline oxides' values were calculated beforehand in the DFT code, with the same PAW files. A threshold shift is the vacuum step of a blank, which is the same stack with a layer of HfO₂, less this stack's.", "check_against_measurements": "This method missed its check: for six elements, differences between mean shifts were 0.32 V off, where 0.25 was allowed and predicting no change gives 0.44. That supports a large change's direction, and not its size. The other quantities are unchecked. No measured shift was compared for Ca. No measured shift was compared for Zr.", "limits": "There is no silicon channel, gate metal or fixed charge, and the layer was put at the interface by hand. The potentials have no explicit long-range electrostatics. PET-MAD's energies favour large dipoles more than r²SCAN's do, so it probably exaggerates differences between layers. The slab's free faces can set its gap. The melt's height is fixed by an assumed volume for each oxide, which the added thickness mostly repeats.", "note": "This is one small glass. Its step scatters from glass to glass by 0.6 to 1.2 V, depending on the layer, so only the mean of many is a prediction. A state's shares are as the DFT code divides it among the atoms, and another division would give other shares.", "zero_of_the_shifts": "The blank only adds HfO₂ to HfO₂, which should shift nothing, yet its vacuum step lies 0.26 ± 0.05 V from that of the stack with no layer, for an unknown cause. So the zero of these shifts is unsure by about that much, and those from the blank were mostly more negative than the measured ones.", "threshold_shift_of_all_cells_V": {"mean": -0.308, "standard_error": 0.065, "cells": 126, "mean_from_the_stack_with_no_layer": -0.053}, "r2SCAN": {"vacuum_step_hafnia_less_silica_eV": -1.399, "slab_gap_eV": 4.126, "highest_filled_state_shares": {"O": 0.94, "Si": 0.02, "Hf": 0.01, "Zr": 0.03, "Ca": 0.0}, "lowest_empty_state_shares": {"O": 0.38, "Si": 0.0, "Hf": 0.53, "Zr": 0.08, "Ca": 0.0}, "threshold_shift_V": 0.048, "largest_force_left_eV_per_angstrom": 0.117, "dopants": {"Ca": {"effective_coordination_number": 5.19, "oxygen_bond_angstrom": 2.326, "share_of_its_oxygens_on_Si": 0.33, "share_of_its_oxygens_on_Hf": 0.44}, "Zr": {"effective_coordination_number": 4.58, "oxygen_bond_angstrom": 2.043, "share_of_its_oxygens_on_Si": 0.22, "share_of_its_oxygens_on_Hf": 0.7}}, "Si_O_Si_bridges": 46, "oxygens_on_one_Si": 5, "O_O_bonds": 0}, "structure_from_the_learned_potentials": {"cell_angstrom": [10.5, 10.5, 29.0], "elements": "O O O O Si O O Si O Si O Si O O O O O Si Si O O Si Si Si O Si O O O Si O O O Si Si O O O Si O Si O O Si O Si O O Si O O O O O Si O O O O O O Si O Si Si O O O Si O O Si O O Hf O O O O O Hf O Hf Hf O O O Hf Hf O Hf Hf O O Hf Hf O O O O O O O O O Hf O O Hf Hf O O O O O O O Hf O O O Hf Hf Hf O Hf Hf O O O Hf O O O Hf O O O Hf O Hf O Hf O O Zr O Zr Zr O O O Zr O O O O Zr O Zr O Ca O O Ca O", "tags": "1110101011001110101010100111111101010000011100000000000110011100111100011122121222121121222221111111221212212122121121211121112222122112211121221111111111111111111111", "positions_angstrom": [[3.215, 5.763, 11.683], [7.766, 8.255, 9.804], [9.624, 2.102, 12.151], [5.884, 2.443, 5.587], [0.635, 1.731, 11.647], [0.564, 1.267, 5.502], [7.046, 2.824, 12.225], [8.22, 1.629, 8.388], [9.08, 6.122, 9.312], [4.234, 5.543, 10.414], [4.979, 0.571, 7.353], [3.121, 4.092, 7.77], [4.955, 1.692, 14.972], [0.584, 9.217, 9.807], [1.714, 6.061, 13.404], [8.508, 2.124, 5.348], [9.441, 8.966, 11.861], [9.2, 8.319, 5.965], [1.689, 8.252, 9.096], [8.0, 7.351, 5.359], [5.492, 0.654, 10.062], [5.835, 0.018, 8.606], [8.027, 8.219, 11.404], [1.862, 1.843, 8.865], [3.276, 1.653, 5.719], [4.436, 8.033, 8.985], [8.252, 1.868, 9.967], [3.472, 4.849, 9.176], [0.238, 5.644, 11.437], [1.613, 6.486, 11.719], [8.679, 4.215, 10.886], [1.77, 6.877, 9.942], [7.012, 6.582, 7.636], [9.251, 5.686, 10.861], [3.934, 6.487, 6.257], [3.168, 8.96, 9.345], [9.583, 1.3, 7.584], [5.411, 6.386, 5.563], [4.66, 1.943, 6.537], [0.157, 7.94, 5.315], [6.974, 6.236, 6.034], [0.84, 0.165, 12.027], [3.173, 1.673, 9.789], [8.397, 2.73, 11.317], [1.915, 0.639, 7.773], [9.534, 1.0, 5.981], [1.792, 3.168, 7.902], [2.84, 7.321, 5.398], [8.152, 7.243, 8.596], [7.395, 0.229, 8.199], [2.162, 9.77, 5.512], [4.149, 7.168, 7.699], [7.429, 4.682, 5.716], [3.195, 5.057, 6.482], [1.643, 8.293, 5.895], [3.775, 0.264, 12.161], [4.854, 7.018, 10.162], [9.048, 9.944, 5.714], [7.467, 2.858, 7.629], [8.308, 6.653, 11.776], [4.528, 2.496, 11.833], [5.648, 3.638, 12.156], [4.41, 3.12, 7.626], [1.981, 0.748, 6.128], [4.21, 1.169, 10.902], [0.694, 1.916, 10.008], [5.671, 8.949, 8.637], [1.755, 2.507, 12.49], [7.337, 3.072, 6.021], [9.196, 7.953, 7.568], [1.437, 8.235, 7.492], [0.482, 9.228, 11.424], [2.457, 0.44, 14.698], [0.513, 2.335, 15.996], [2.061, 0.423, 23.257], [0.309, 6.822, 23.681], [5.899, 0.141, 17.87], [2.065, 9.67, 21.672], [1.041, 0.524, 18.262], [5.562, 9.677, 21.669], [9.06, 0.424, 23.255], [5.562, 7.15, 21.87], [9.076, 4.051, 19.545], [5.561, 0.427, 23.253], [9.575, 7.991, 17.872], [1.45, 8.124, 12.091], [5.561, 1.9, 21.863], [5.279, 3.678, 15.666], [7.312, 8.264, 22.153], [7.312, 4.382, 23.626], [5.561, 5.676, 23.258], [0.313, 3.009, 22.155], [3.813, 4.381, 23.629], [8.832, 0.288, 18.701], [6.244, 7.175, 15.568], [9.858, 1.134, 17.177], [4.148, 5.612, 18.997], [6.76, 5.152, 15.65], [3.335, 7.995, 14.529], [3.288, 0.428, 19.479], [0.311, 4.379, 23.626], [9.062, 7.145, 21.86], [0.396, 8.705, 20.112], [7.314, 6.824, 23.68], [5.172, 3.356, 17.607], [7.312, 3.014, 22.152], [2.061, 7.142, 21.866], [7.212, 8.437, 19.93], [3.81, 8.262, 22.156], [8.259, 4.186, 16.539], [7.312, 9.632, 23.628], [0.31, 9.629, 23.623], [7.94, 5.11, 18.233], [2.062, 1.892, 21.865], [3.902, 8.415, 19.957], [2.746, 8.876, 17.314], [3.809, 6.822, 23.685], [5.366, 4.062, 19.399], [9.063, 1.896, 21.865], [7.211, 3.323, 20.057], [3.698, 3.141, 20.043], [1.378, 4.08, 16.156], [3.811, 3.013, 22.154], [3.508, 6.87, 17.524], [8.264, 7.346, 15.418], [2.149, 9.269, 19.293], [2.061, 5.673, 23.258], [5.561, 4.428, 21.671], [3.811, 1.572, 23.681], [3.813, 9.631, 23.63], [2.099, 1.984, 19.286], [7.31, 1.574, 23.678], [9.059, 9.673, 21.67], [0.436, 2.921, 20.067], [5.545, 9.165, 19.112], [9.062, 4.422, 21.668], [0.311, 1.571, 23.684], [7.12, 2.644, 15.89], [9.069, 9.081, 19.45], [4.388, 5.775, 15.99], [9.061, 5.675, 23.252], [9.989, 4.98, 15.904], [0.312, 8.259, 22.152], [2.064, 4.421, 21.673], [9.201, 2.879, 17.873], [2.12, 9.173, 15.408], [1.731, 6.231, 16.409], [3.565, 5.927, 14.025], [1.868, 5.215, 19.658], [1.994, 3.749, 18.054], [5.518, 4.694, 10.946], [5.081, 4.216, 13.552], [10.107, 7.082, 16.28], [10.476, 5.492, 19.533], [5.432, 6.898, 13.797], [3.009, 3.708, 14.979], [0.208, 8.678, 15.202], [6.479, 0.608, 16.062], [7.012, 8.975, 12.338], [3.254, 1.879, 13.692], [5.396, 7.834, 17.514], [4.97, 9.011, 13.097], [2.04, 7.041, 18.946], [8.531, 0.33, 15.879], [8.57, 9.273, 14.185], [6.25, 9.337, 15.09]]}, "structure_after_r2SCAN": {"cell_angstrom": [10.5, 10.5, 29.0], "elements": "O O O O Si O O Si O Si O Si O O O O O Si Si O O Si Si Si O Si O O O Si O O O Si Si O O O Si O Si O O Si O Si O O Si O O O O O Si O O O O O O Si O Si Si O O O Si O O Si O O Hf O O O O O Hf O Hf Hf O O O Hf Hf O Hf Hf O O Hf Hf O O O O O O O O O Hf O O Hf Hf O O O O O O O Hf O O O Hf Hf Hf O Hf Hf O O O Hf O O O Hf O O O Hf O Hf O Hf O O Zr O Zr Zr O O O Zr O O O O Zr O Zr O Ca O O Ca O", "tags": "1110101011001110101010100111111101010000011100000000000110011100111100011122121222121121222221111111221212212122121121211121112222122112211121221111111111111111111111", "positions_angstrom": [[3.108, 5.772, 11.672], [7.729, 8.25, 9.773], [9.568, 2.163, 12.119], [5.884, 2.443, 5.587], [0.561, 1.75, 11.603], [0.564, 1.267, 5.502], [6.945, 2.758, 12.233], [8.22, 1.629, 8.388], [9.042, 6.087, 9.278], [4.16, 5.528, 10.436], [4.979, 0.571, 7.353], [3.121, 4.092, 7.77], [4.729, 1.427, 14.835], [0.532, 9.224, 9.783], [1.481, 5.942, 13.314], [8.508, 2.124, 5.348], [9.3, 9.102, 11.805], [9.2, 8.319, 5.965], [1.652, 8.261, 9.096], [8.0, 7.351, 5.359], [5.489, 0.616, 10.07], [5.835, 0.018, 8.606], [7.975, 8.218, 11.363], [1.862, 1.843, 8.865], [3.276, 1.653, 5.719], [4.419, 8.02, 8.994], [8.215, 1.872, 9.964], [3.425, 4.859, 9.173], [0.21, 5.462, 11.275], [1.48, 6.43, 11.658], [8.456, 4.244, 10.902], [1.694, 6.88, 9.924], [7.012, 6.582, 7.636], [9.2, 5.636, 10.816], [3.934, 6.487, 6.257], [3.142, 8.936, 9.368], [9.583, 1.3, 7.584], [5.411, 6.386, 5.563], [4.66, 1.943, 6.537], [0.157, 7.94, 5.315], [6.974, 6.236, 6.034], [0.781, 0.18, 11.98], [3.164, 1.63, 9.774], [8.294, 2.734, 11.318], [1.915, 0.639, 7.773], [9.534, 1.0, 5.981], [1.792, 3.168, 7.902], [2.84, 7.321, 5.398], [8.152, 7.243, 8.596], [7.395, 0.229, 8.199], [2.162, 9.77, 5.512], [4.149, 7.168, 7.699], [7.429, 4.682, 5.716], [3.195, 5.057, 6.482], [1.643, 8.293, 5.895], [3.665, 0.084, 12.065], [4.813, 6.994, 10.18], [9.048, 9.944, 5.714], [7.467, 2.858, 7.629], [8.395, 6.693, 11.761], [4.454, 2.331, 11.849], [5.512, 3.521, 12.156], [4.41, 3.12, 7.626], [1.981, 0.748, 6.128], [4.165, 1.052, 10.877], [0.663, 1.93, 9.972], [5.642, 8.95, 8.643], [1.686, 2.512, 12.445], [7.337, 3.072, 6.021], [9.196, 7.953, 7.568], [1.437, 8.235, 7.492], [0.366, 9.247, 11.395], [2.23, 0.194, 14.652], [0.244, 1.984, 15.849], [1.64, -0.12, 23.056], [-0.112, 6.278, 23.481], [5.596, -0.166, 17.793], [1.644, 9.127, 21.472], [0.775, 0.048, 18.057], [5.141, 9.134, 21.469], [8.639, -0.119, 23.054], [5.141, 6.607, 21.67], [8.701, 3.547, 19.369], [5.14, -0.116, 23.053], [9.228, 7.522, 17.694], [1.222, 8.059, 12.078], [5.14, 1.357, 21.663], [5.042, 3.438, 15.554], [6.891, 7.721, 21.952], [6.891, 3.838, 23.426], [5.14, 5.133, 23.057], [-0.108, 2.466, 21.954], [3.392, 3.838, 23.429], [8.583, -0.154, 18.522], [6.004, 6.917, 15.521], [9.595, 0.742, 17.005], [3.782, 5.164, 18.899], [6.548, 4.889, 15.59], [3.14, 7.792, 14.404], [2.975, -0.08, 19.37], [-0.11, 3.836, 23.426], [8.641, 6.602, 21.66], [-0.032, 8.219, 19.929], [6.894, 6.281, 23.479], [4.79, 2.941, 17.44], [6.891, 2.47, 21.952], [1.64, 6.599, 21.666], [6.774, 8.062, 19.757], [3.389, 7.719, 21.956], [8.034, 3.848, 16.366], [6.891, 9.088, 23.427], [-0.111, 9.086, 23.423], [7.643, 4.67, 18.099], [1.64, 1.349, 21.665], [3.486, 7.887, 19.752], [2.444, 8.483, 17.19], [3.388, 6.279, 23.484], [4.994, 3.588, 19.241], [8.642, 1.352, 21.665], [6.822, 2.805, 19.861], [3.349, 2.626, 19.861], [1.144, 3.718, 16.024], [3.39, 2.47, 21.954], [3.271, 6.52, 17.465], [8.041, 7.045, 15.245], [1.728, 8.791, 19.126], [1.64, 5.13, 23.058], [5.14, 3.885, 21.471], [3.39, 1.029, 23.48], [3.392, 9.088, 23.43], [1.754, 1.502, 19.137], [6.889, 1.031, 23.478], [8.638, 9.13, 21.469], [0.024, 2.322, 19.871], [5.088, 8.924, 19.08], [8.641, 3.879, 21.468], [-0.11, 1.028, 23.484], [6.841, 2.366, 15.74], [8.653, 8.618, 19.243], [4.21, 5.508, 15.929], [8.64, 5.132, 23.052], [9.78, 4.655, 15.778], [-0.109, 7.716, 21.952], [1.643, 3.878, 21.473], [8.878, 2.454, 17.673], [1.884, 8.906, 15.306], [1.602, 5.85, 16.156], [3.296, 5.731, 14.013], [1.517, 4.806, 19.499], [1.633, 3.332, 17.94], [5.385, 4.604, 10.967], [4.884, 4.082, 13.521], [9.865, 6.753, 16.073], [10.123, 4.97, 19.469], [5.22, 6.664, 13.762], [2.815, 3.405, 14.912], [-0.043, 8.46, 15.152], [6.169, 0.342, 15.99], [6.868, 8.834, 12.291], [3.057, 1.593, 13.619], [5.079, 7.563, 17.442], [4.804, 8.737, 12.979], [1.608, 6.6, 18.705], [8.216, 0.073, 15.747], [8.331, 9.027, 14.144], [6.009, 9.064, 15.029]]}, "run_times": ["melt and quench of 2 cells with the learned potential PET-MAD, 64 runs (166 atoms): 1,982 to 6,646 s each on 4 vCPUs (AMD EPYC, Intel Xeon).", "r²SCAN relaxation, 126 runs (166 atoms): 110 to 870 s each on 16 vCPUs (AMD EPYC, Intel Xeon).", "HSE06 single point, 4 runs (166 atoms): 451 to 991 s each on 16 vCPUs (AMD EPYC, Intel Xeon)."]}